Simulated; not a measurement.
{"formula": "Zn3In2S6", "space_group": "P3m1", "property": "phonon spectrum", "method": {"name": "harmonic phonons by finite displacements in r²SCAN+rVV10", "program": "Our DFT code for the forces and phonopy 4.13 for the interpolation, with our own scripts for the force constants and sums", "known_error": "In our tests of r²SCAN, 11 of 136 crystals with a measured structure had an imaginary mode, and in 7 crystals whose lowest mode was at 20i to 73i cm⁻¹, VASP's lay within 9 cm⁻¹ of it."}, "notes": ["The LO–TO splitting is from Born charges and ε∞ found by perturbation theory in our DFT code with r²SCAN.", "The optical frequencies at Γ are without the shift of the longitudinal modes.", "The zone's boundary is listed only where a wave doubles the cell.", "A negative frequency is an imaginary one.", "Wavevectors q are in the reciprocal axes of the conventional cell."], "caution": "Some of these results are doubtful; see the notes after them.", "values": {"has_imaginary_modes": true, "most_imaginary_frequency_cm-1": -16, "most_imaginary_at": "q = (1/3, 1/3, 1/3)", "highest_frequency_cm-1": 404, "optical_frequencies_at_gamma_cm-1": [32, 32, 37, 37, 50, 50, 63, 63, 84, 94, 143, 176, 176, 184, 209, 225, 225, 240, 240, 253, 270, 283, 283, 307, 307, 312, 312, 322, 338, 397], "highest_longitudinal_frequency_at_gamma_cm-1": 404, "frequencies_at_zone_boundary_cm-1": {"A": [17, 17, 20, 20, 39, 43, 43, 49, 49, 56, 63, 63, 112, 143, 176, 176, 184, 225, 225, 227, 240, 240, 263, 283, 283, 285, 307, 307, 312, 312, 337, 338, 404], "M": [22, 58, 62, 71, 77, 78, 84, 86, 91, 103, 126, 145, 167, 185, 188, 194, 221, 242, 248, 257, 259, 276, 283, 295, 297, 302, 309, 324, 327, 328, 341, 357, 367], "L": [23, 58, 62, 71, 77, 78, 85, 85, 91, 104, 125, 145, 167, 184, 188, 193, 221, 242, 248, 257, 259, 276, 283, 295, 297, 302, 309, 324, 327, 328, 341, 357, 367]}, "dispersion_cm-1": {"(ζ, 0, 0)": {"ζ = 0": [0, 0, 0, 32, 32, 37, 37, 50, 51, 63, 63, 84, 94, 143, 176, 181, 184, 209, 225, 233, 240, 251, 253, 270, 283, 294, 307, 309, 312, 322, 338, 338, 397], "ζ = 1/4": [36, 49, 59, 59, 67, 68, 69, 83, 89, 96, 115, 124, 132, 156, 167, 183, 201, 226, 237, 248, 250, 256, 269, 288, 290, 307, 316, 317, 321, 322, 344, 350, 381], "ζ = 1/2": [22, 58, 62, 71, 77, 78, 84, 86, 91, 103, 126, 145, 167, 185, 188, 194, 221, 242, 248, 257, 259, 276, 283, 295, 297, 302, 309, 324, 327, 328, 341, 357, 367]}, "(ζ, ζ, 0)": {"ζ = 0": [0, 0, 0, 32, 32, 37, 37, 50, 51, 63, 63, 84, 94, 143, 176, 181, 184, 209, 225, 233, 240, 251, 253, 270, 283, 294, 307, 309, 312, 322, 338, 338, 397], "ζ = 1/3*": [-14, 63, 78, 80, 93, 98, 100, 110, 111, 119, 134, 149, 152, 163, 186, 216, 221, 234, 249, 272, 273, 278, 278, 293, 298, 307, 307, 323, 330, 341, 353, 355, 363], "ζ = 1/2": [22, 58, 62, 71, 77, 78, 84, 86, 91, 103, 126, 145, 167, 185, 188, 194, 221, 242, 248, 257, 259, 276, 283, 295, 297, 302, 309, 324, 327, 328, 341, 357, 367]}, "(0, 0, ζ)": {"ζ = 0": [0, 0, 0, 32, 32, 37, 37, 50, 50, 63, 63, 85, 95, 147, 176, 176, 184, 225, 225, 227, 240, 240, 263, 283, 283, 285, 307, 307, 312, 312, 337, 338, 404], "ζ = 1/4*": [9, 9, 23, 27, 27, 40, 40, 49, 49, 63, 63, 70, 106, 145, 176, 176, 184, 225, 225, 227, 240, 240, 263, 283, 283, 285, 307, 307, 312, 312, 337, 338, 404], "ζ = 1/2": [17, 17, 20, 20, 39, 43, 43, 49, 49, 56, 63, 63, 112, 143, 176, 176, 184, 225, 225, 227, 240, 240, 263, 283, 283, 285, 307, 307, 312, 312, 337, 338, 404]}}, "density_of_states": {"bin_width_cm-1": 25, "percent_of_modes": [1, 3, 10, 13, 5, 6, 5, 5, 4, 6, 9, 7, 12, 7, 5, 1, 0], "percent_imaginary": 0.3}, "mean_frequency_cm-1": null, "zero_point_energy_meV_per_atom": null, "vibrational_entropy_J_per_K_mol_atoms": null, "isochoric_heat_capacity_J_per_K_mol_atoms": null}, "structure": {"cell": {"a": 3.859, "c": 18.157}, "sites": [["Zn", "1a", 0, 0, 0], ["Zn", "1a", 0, 0, 0.4221], ["Zn", "1b", "1/3", "2/3", 0.5892], ["In", "1b", "1/3", "2/3", 0.1845], ["In", "1c", "2/3", "1/3", 0.7957], ["S", "1a", 0, 0, 0.2401], ["S", "1a", 0, 0, 0.556], ["S", "1a", 0, 0, 0.8764], ["S", "1b", "1/3", "2/3", 0.0461], ["S", "1b", "1/3", "2/3", 0.3847], ["S", "1b", "1/3", "2/3", 0.7232]], "relaxed_in": "r²SCAN+rVV10", "starting_structure": "a calculated one from the Materials Project"}, "ground_state": {"method": "r²SCAN+rVV10", "program": "our DFT code", "energy_above_hull_meV_per_atom": 78, "magnetic_order": "none"}, "notes_on_the_results": {"notes": ["The force constants are from frozen waves at 8 distinct wavevectors, on a superlattice that is at least 15 Å across. One more wave was calculated, where the interpolation was imaginary.", "There are imaginary modes at 1 of the 9 wavevectors that were calculated. The lowest calculated mode is 16i cm⁻¹ at q = (1/3, 1/3, 1/3). It has 75% of its kinetic energy on In and 18% on S, and moves the atoms mostly along c. In moves furthest. So the crystal would probably distort at 0 K, unless zero-point motion prevents it. Heat can make such a structure stable, which harmonic phonons can't show.", "The sums over the modes don't count as values, since they need every mode to be real. With every imaginary mode, which is 0.3% of all, taken as a real one of the same size, the sums over the zone give a mean frequency of 201 cm⁻¹, a zero-point energy of 37.4 meV per atom, and at 298 K an entropy of 31.8 and a heat capacity of 22.7 J/(K·mol of atoms). The lowest gap in the spectrum runs from 357 to 363 cm⁻¹.", "The dispersion's lines are in the reciprocal axes of the conventional cell, and run from Γ up to the wave that doubles the primitive cell. A point with * is interpolated, which is least sure for the lowest branches, and can make a real mode imaginary. At ζ = 0 the longitudinal modes have their shift for that direction. Here the interpolation may well make the lowest modes too soft.", "The remaining notes are on the crystal's structure and ground state.", "In r²SCAN+rVV10, a gap as narrow as this crystal's is often half the real one, or less."]}, "run_times": {"this_property": ["Our DFT code, r²SCAN+rVV10 single point (11 atoms, 288 k-points): 27 s on 4 vCPUs (AMD EPYC).", "Our DFT code, r²SCAN+rVV10 single point, 33 runs: from 16 s (11 atoms, 288 k-points) to 74 s (22 atoms, 144 k-points) on 16 vCPUs, summing to 15 min.", "Our DFT code, r²SCAN+rVV10 single point, 144 runs: from 27 s to 96 s (both of those: 22 atoms, 144 k-points) on 16 vCPUs (AMD EPYC), summing to 2.3 h.", "Our DFT code, r²SCAN+rVV10 single point (11 atoms, 294 k-points): 33 s on 4 vCPUs (AMD EPYC).", "Our DFT code, r²SCAN DFPT permittivity and Born charges with their ground state (11 atoms, 200 k-points, further k-points of its own for the field's response): 32 s on 16 vCPUs (AMD EPYC).", "phonopy, phonon spectrum and thermal properties from given force constants (11 atoms): 3 s on 4 vCPUs (AMD EPYC).", "phonopy, phonon density of states from given force constants (11 atoms): 2 s on 4 vCPUs (AMD EPYC).", "phonopy, phonon dispersion from given force constants (11 atoms): 2 s on 4 vCPUs (AMD EPYC).", "Together these used 40 vCPU-hours."]}}